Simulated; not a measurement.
{"formula": "Y3RhAu2In3", "space_group": "P-62m", "property": "phonon-limited electrical resistivity", "method": {"name": "An attempt at harmonic phonons and their coupling to the electrons by linear response in r²SCAN, without spin–orbit coupling, and then at the Boltzmann equation, whose result our own script scales to the converged plasma energy", "program": "dft", "known_error": "In our tests, several metals that have been made had an imaginary phonon in PBEsol, and of the 48 that didn't, three had one in r²SCAN."}, "notes": ["The DFT code relaxed the crystal again in r²SCAN, where its volume is the same. Linear response gave its harmonic phonons and their coupling to the electrons, on a mesh that stands for a supercell 15 Å wide. The electrons' smearing of 0.4 eV, with which the phonons were calculated, can hide a weak charge-density wave. For the sums over the Fermi surface, the phonons and their coupling were interpolated onto a much denser mesh.", "Spin–orbit coupling is left out, which may matter with Au."], "caution": "Some of these results are doubtful; see the notes after them.", "structure": {"cell": {"a": 7.698, "c": 3.895}, "sites": [["Y", "3f", 0.4018, 0, 0], ["Rh", "1a", 0, 0, 0], ["Au", "2d", "1/3", "2/3", 0.5], ["In", "3g", 0.7478, 0, 0.5]], "relaxed_in": "r²SCAN", "starting_structure": "a calculated one from the Open Quantum Materials Database"}, "values": {"resistivity_300K_microohm_cm": null}, "ground_state": {"method": "r²SCAN", "program": "dft", "energy_above_hull_meV_per_atom": 0, "magnetic_order": "none"}, "notes_on_the_results": {"notes": ["No value is given. Its softest phonons depend too much on how they are interpolated, as they do in a crystal that is nearly unstable, or on a mesh that is too coarse. There were 2 runs, in which the phonons' mesh, the k-points and the Fermi surface's mesh stood for supercells of the following widths. At 12, 35 and 93 Å, the softest phonons depended much on their interpolation, and λ was 0.54. At 15, 31 and 92 Å, the softest phonons depended much on their interpolation, and λ was 0.64. No larger mesh was tried, by our limits on a calculation's memory and time.", "The run's numbers follow all the same. They may be far off.", "By the Boltzmann equation, phonons give a perfect crystal 53.3 μΩ cm at 300 K, as the inverse of its mean conductivity. It is 76.7 in the plane of a and b, and 33.1 along c.", "Carriers, in r²SCAN: a plasma energy of 3.73 eV, 0.54 states per eV per atom at the Fermi level, and a root mean square speed of 0.47 × 10⁶ m/s. The plasma energy is a root mean square over directions. It is 2.75 in the plane of a and b, and 5.15 along c.", "Scattering: λ = 0.64, and λ_tr = 0.88 with each collision counted by how much it turns the current. Half of λ_tr comes from phonons under 3.8 meV. Phonons this soft may be real, or too soft. In our test, r²SCAN gave Cd such phonons, and two to three times its measured resistivity. The lifetime, by Drude's formula, is 6.61 fs.", "In μΩ cm, the resistivity is 1207 λ_tr over the square of the plasma energy in eV, times 0.99 for how fully 300 K excites the phonons, and times 0.70 for the rest: the current favours the states that scatter least, and the bands change within kT of the Fermi level. With only the temperature and the phonons' excitation changed, as in Ziman's formula, it rises by 0.340% per K at 300 K, and falls to 12.1 μΩ cm at 77 K, where that formula errs high. Half of the resistivity at 77 K comes from phonons under 3.2 meV.", "The mean free path, weighted by the current, is 4.88 nm. A square wire 8 nm wide along c, the best of three directions at right angles, would have 37.9 μΩ cm, if its walls scatter every electron diffusely. Wires in other directions may differ: in our two tests on cubic metals, they gave up to 7% more in NiAl, and about twice as much in ReO₃.", "By Drude's formula, the resistivity is scaled from the plasma energy on the Fermi surface's mesh to the converged one. The mean free path isn't scaled, and its change with the mesh isn't given. With an eighth of the points on the mesh for the Fermi surface, the resistivity comes out within 1%, and the wire's differs by 1%. The full mesh's density of states is within 3% of the converged one. These numbers are from the run at 15, 31 and 92 Å. Correcting the interpolated phonons on a finer mesh of k-points moves λ by an estimated 42%, so it is rougher than usual."]}, "run_times": {"this_property": ["r²SCAN single point, 2 runs (9 atoms): 17 s (54 k-points) and 35 s (637 k-points) on 4 vCPUs (Intel Xeon).", "r²SCAN relaxation (9 atoms, 250 k-points, 5 steps): 56 s on 4 vCPUs (Intel Xeon).", "r²SCAN relaxation (9 atoms, 637 k-points, 5 steps): 22 s on 16 vCPUs (Intel Xeon).", "r²SCAN DFPT electron–phonon coupling with its ground state, Boltzmann resistivity and Eliashberg equations, 2 runs (9 atoms): 12 min (128 k-points, 16-point q-mesh, 3,456-point fine k- and q-mesh) and 13 min (324 k-points, 12-point q-mesh, 6,144-point fine k- and q-mesh) on 60 vCPUs (Intel Xeon).", "Together these used 25 vCPU-hours."]}}